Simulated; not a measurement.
{"material": "amorphous SiO₂/largely crystalline HfO₂ with an oxide layer of 75% Ti and 25% Tb", "family": "dipole layers between amorphous silica and largely crystalline hafnia", "design": {"dopant": "Tb", "codopant": "Ti", "share": 75}, "added_cations_1e14_per_cm2": {"Tb": 1.81, "Ti": 5.44}, "method": "Learned potentials made this structure. NEP89 quenched the two films, and PET-MAD relaxed them, and then, with every mass set to 25 u, melted the middle of the stack at 5000 K, held it at 3200 K for 4.5 ps, cooled it to 1400 K in 9 ps and then to 100 K, and relaxed it. r²SCAN in our DFT code at 500 eV (PAW, Γ point, dipole correction) then relaxed it for up to 12 steps, towards 0.12 eV/Å. Atoms tagged 0 stayed where the potentials put them, and those tagged 2 moved as one body. The undoped stacks' and crystalline oxides' values were calculated beforehand in our DFT code, with the same PAW files. A threshold shift is the vacuum step of a blank, which is the same stack with a layer of HfO₂, less this stack's. The learned potential is poor for open 4f shells, so it melted Y in place of Tb, and only the DFT relaxation tells the two apart. There Tb is trivalent, with its 4f electrons held in the core, so their levels are left out of the gap.", "check_against_measurements": "This method missed its check: for six elements, differences between mean shifts were 0.32 V off, where 0.25 was allowed and predicting no change gives 0.44. That supports a large change's direction, and not its size. The other quantities are unchecked. No measured shift was compared for Tb. Measured with Ti alone, in other stacks: about +0.25 V for 1 nm of its oxide (Maeng et al., Applied Physics Letters 96, 082905, 2010).", "limits": "There is no silicon channel, gate metal or fixed charge, and the layer was put at the interface by hand. The potentials have no explicit long-range electrostatics. PET-MAD's energies favour large dipoles more than r²SCAN's do, so it probably exaggerates differences between layers. The slab's free faces can set its gap. The melt's height is fixed by an assumed volume for each oxide, which the added thickness mostly repeats.", "note": "This is one small glass. Its step scatters from glass to glass by 0.6 to 1.2 V, depending on the layer, so only the mean of many is a prediction. A state's shares are as our DFT code divides it among the atoms, and another division would give other shares.", "caution": "Some of these results are doubtful; see the notes after them.", "zero_of_the_shifts": "The blank only adds HfO₂ to HfO₂, which should shift nothing, yet its vacuum step lies 0.26 ± 0.05 V from that of the stack with no layer, for an unknown cause. So the zero of these shifts is unsure by about that much, and those from the blank were mostly more negative than the measured ones. This layer's mean shift is negative from the blank and positive from the stack with no layer, so the calculation doesn't show which way it moves a threshold.", "threshold_shift_of_all_cells_V": {"mean": -0.127, "standard_error": 0.06, "cells": 128, "mean_from_the_stack_with_no_layer": 0.138}, "r2SCAN": {"vacuum_step_hafnia_less_silica_eV": -2.487, "slab_gap_eV": 2.602, "highest_filled_state_shares": {"Si": 0.04, "O": 0.95, "Hf": 0.0, "Tb": 0.01, "Ti": 0.0}, "lowest_empty_state_shares": {"Si": 0.0, "O": 0.22, "Hf": 0.05, "Tb": 0.0, "Ti": 0.74}, "threshold_shift_V": 0.655, "largest_force_left_eV_per_angstrom": 0.106, "dopants": {"Tb": {"effective_coordination_number": 5.58, "oxygen_bond_angstrom": 2.29, "share_of_its_oxygens_on_Si": 0.62, "share_of_its_oxygens_on_Hf": 0.46}, "Ti": {"effective_coordination_number": 4.37, "oxygen_bond_angstrom": 1.862, "share_of_its_oxygens_on_Si": 0.25, "share_of_its_oxygens_on_Hf": 0.75}}, "Si_O_Si_bridges": 41, "oxygens_on_one_Si": 14, "O_O_bonds": 0}, "structure_from_the_learned_potentials": {"cell_angstrom": [10.5, 10.5, 29.0], "elements": "Si O O O O Si O Si O O O O O O O O Si O O O O Si Si O Si Si Si Si O O O O O O O O O Si O O O Si Si O O O Si O Si Si Si Si O O Si O O O O O O O Si Si O O Si Si O Si O O Hf O O O Hf O O Hf O Hf Hf Hf O O O Hf Hf Hf O O O O O O O O O O O Hf O Hf Hf O O O Hf Hf O Hf O Hf O O O O O Hf Hf O O O O O Hf O O O O Hf Hf O Hf O O O O O O O Hf Hf O O O O O O Tb O O O O Ti O Tb O Ti Ti O Ti O Ti Ti O", "tags": "11111001100110100000000001110111011111111100100110011011011010110000000121211111112121121212121212212222112111111121222221222111221221112222122211111111111111111111111", "positions_angstrom": [[5.955, 7.817, 16.499], [7.582, 4.993, 14.832], [1.163, 6.503, 14.311], [2.464, 7.606, 11.411], [4.14, 0.208, 10.433], [8.188, 0.898, 6.84], [1.486, 5.811, 5.191], [7.114, 2.294, 11.8], [0.77, 5.533, 11.535], [5.612, 6.841, 7.187], [10.018, 4.666, 8.45], [6.502, 3.636, 11.15], [8.64, 5.114, 10.854], [2.063, 1.444, 7.811], [8.69, 9.13, 10.548], [3.98, 1.221, 5.862], [5.26, 0.381, 6.433], [0.76, 6.857, 7.506], [5.217, 0.581, 8.034], [10.128, 4.132, 5.944], [8.543, 2.496, 7.166], [6.962, 6.324, 7.986], [1.515, 7.2, 6.1], [6.756, 0.891, 6.028], [4.861, 9.972, 9.142], [2.198, 6.099, 11.027], [9.806, 1.773, 10.91], [9.236, 9.542, 12.024], [9.312, 0.175, 5.866], [3.665, 2.622, 11.817], [6.526, 5.968, 12.282], [3.404, 5.185, 11.593], [3.102, 7.544, 6.314], [7.16, 6.867, 17.238], [5.911, 1.249, 12.046], [7.149, 4.503, 18.932], [6.251, 9.401, 9.754], [9.892, 4.783, 11.813], [10.201, 3.163, 11.687], [10.41, 1.708, 9.412], [6.538, 5.671, 9.445], [4.332, 1.142, 11.778], [1.259, 4.335, 5.904], [4.125, 8.691, 8.449], [1.99, 5.836, 9.465], [7.865, 5.227, 7.12], [2.407, 1.551, 6.181], [8.488, 6.421, 20.169], [7.007, 5.178, 10.939], [0.943, 5.465, 8.327], [9.067, 4.085, 7.199], [7.742, 9.163, 9.189], [10.226, 8.292, 12.599], [0.387, 9.993, 7.73], [1.589, 4.957, 14.824], [10.24, 0.398, 11.819], [1.448, 0.438, 5.485], [1.57, 10.346, 9.973], [4.784, 4.291, 13.686], [7.754, 7.709, 8.419], [8.298, 10.03, 13.22], [8.077, 10.421, 8.185], [10.176, 6.996, 13.715], [3.552, 4.006, 12.675], [0.643, 8.482, 5.547], [5.111, 9.277, 6.108], [0.287, 9.986, 6.107], [4.492, 8.036, 6.992], [2.027, 2.975, 5.447], [0.948, 0.635, 8.731], [1.867, 4.512, 7.407], [2.2, 4.021, 13.626], [8.388, 9.708, 22.271], [0.617, 7.243, 17.144], [4.508, 9.701, 23.757], [4.244, 0.874, 18.168], [5.214, 0.576, 19.854], [0.757, 9.859, 19.837], [8.689, 2.622, 20.074], [4.055, 3.591, 16.448], [6.001, 2.861, 17.174], [4.197, 7.906, 19.53], [0.554, 0.947, 23.368], [2.185, 0.674, 18.359], [7.273, 0.959, 21.987], [5.807, 7.313, 14.955], [0.617, 5.911, 19.829], [5.805, 0.954, 23.381], [0.058, 2.658, 16.77], [3.145, 6.192, 22.276], [5.404, 5.03, 16.089], [1.699, 9.694, 23.795], [8.509, 9.75, 20.15], [4.508, 6.196, 23.758], [0.43, 3.748, 18.652], [1.7, 6.192, 23.795], [5.853, 6.615, 19.676], [6.953, 6.208, 23.809], [1.703, 2.693, 23.794], [2.124, 2.422, 17.243], [4.558, 4.452, 21.793], [0.556, 7.945, 23.372], [4.554, 0.949, 21.796], [0.555, 4.444, 23.371], [7.258, 4.626, 16.744], [3.392, 6.009, 20.196], [4.511, 2.704, 23.75], [2.214, 10.134, 16.757], [5.291, 4.676, 19.823], [0.54, 7.812, 19.242], [8.578, 3.013, 17.375], [5.708, 0.616, 16.59], [3.904, 4.321, 18.394], [9.325, 4.659, 19.447], [9.801, 0.959, 21.784], [9.972, 1.462, 15.26], [9.805, 7.953, 21.788], [4.558, 7.944, 21.799], [9.758, 9.708, 23.742], [5.804, 4.454, 23.383], [8.391, 6.208, 22.276], [9.159, 5.458, 17.501], [7.276, 7.956, 21.991], [6.954, 2.705, 23.803], [6.95, 9.706, 23.8], [4.571, 7.651, 17.407], [2.126, 4.379, 19.472], [2.382, 8.0, 18.638], [2.027, 0.944, 21.98], [9.759, 6.202, 23.75], [2.758, 2.677, 20.207], [8.389, 2.709, 22.272], [3.144, 9.695, 22.278], [7.174, 1.06, 15.403], [7.443, 7.938, 19.253], [3.473, 9.858, 20.13], [9.802, 4.456, 21.787], [2.031, 7.943, 21.986], [7.275, 4.461, 21.992], [2.027, 4.444, 21.981], [4.151, 1.757, 15.524], [9.761, 2.704, 23.744], [5.806, 7.952, 23.385], [3.143, 2.696, 22.273], [7.953, 2.473, 13.174], [5.809, 2.624, 19.995], [5.888, 9.162, 19.719], [3.508, 0.331, 12.927], [2.767, 5.218, 15.916], [4.549, 9.698, 15.53], [1.921, 9.52, 11.901], [6.598, 9.236, 16.939], [9.332, 7.53, 14.988], [6.852, 0.758, 18.5], [2.134, 9.203, 14.364], [3.189, 0.075, 14.881], [8.196, 1.663, 10.752], [2.55, 7.882, 16.253], [0.037, 1.134, 18.29], [8.492, 1.094, 14.275], [6.084, 5.639, 14.11], [9.224, 8.268, 18.257], [7.27, 2.484, 18.721], [9.517, 5.61, 13.184], [9.836, 0.474, 19.856], [9.352, 7.116, 16.774], [0.38, 4.189, 15.535]]}, "structure_after_r2SCAN": {"cell_angstrom": [10.5, 10.5, 29.0], "elements": "Si O O O O Si O Si O O O O O O O O Si O O O O Si Si O Si Si Si Si O O O O O O O O O Si O O O Si Si O O O Si O Si Si Si Si O O Si O O O O O O O Si Si O O Si Si O Si O O Hf O O O Hf O O Hf O Hf Hf Hf O O O Hf Hf Hf O O O O O O O O O O O Hf O Hf Hf O O O Hf Hf O Hf O Hf O O O O O Hf Hf O O O O O Hf O O O O Hf Hf O Hf O O O O O O O Hf Hf O O O O O O Tb O O O O Ti O Tb O Ti Ti O Ti O Ti Ti O", "tags": "11111001100110100000000001110111011111111100100110011011011010110000000121211111112121121212121212212222112111111121222221222111221221112222122211111111111111111111111", "positions_angstrom": [[5.573, 7.73, 16.258], [7.291, 5.026, 14.566], [0.919, 6.445, 14.176], [2.378, 7.466, 11.53], [4.076, 0.174, 10.379], [8.188, 0.898, 6.84], [1.486, 5.811, 5.191], [6.956, 2.21, 11.718], [0.597, 5.448, 11.365], [5.612, 6.841, 7.187], [10.018, 4.666, 8.45], [6.313, 3.523, 11.04], [8.442, 4.992, 10.76], [2.063, 1.444, 7.811], [8.691, 9.085, 10.446], [3.98, 1.221, 5.862], [5.26, 0.381, 6.433], [0.76, 6.857, 7.506], [5.217, 0.581, 8.034], [10.128, 4.132, 5.944], [8.543, 2.496, 7.166], [6.962, 6.324, 7.986], [1.515, 7.2, 6.1], [6.756, 0.891, 6.028], [4.861, 9.972, 9.142], [2.083, 6.01, 11.02], [9.674, 1.708, 10.846], [9.124, 9.492, 11.931], [9.312, 0.175, 5.866], [3.436, 2.471, 11.8], [6.214, 5.854, 12.123], [3.23, 5.03, 11.6], [3.102, 7.544, 6.314], [6.814, 6.794, 16.955], [5.752, 1.192, 12.054], [6.772, 4.431, 18.604], [6.244, 9.407, 9.765], [9.724, 4.701, 11.684], [10.046, 3.092, 11.63], [10.336, 1.662, 9.377], [6.417, 5.633, 9.369], [4.182, 1.03, 11.754], [1.259, 4.335, 5.904], [4.125, 8.691, 8.449], [2.012, 5.856, 9.44], [7.865, 5.227, 7.12], [2.407, 1.551, 6.181], [8.082, 6.382, 19.828], [6.814, 5.066, 10.834], [0.943, 5.465, 8.327], [9.067, 4.085, 7.199], [7.711, 9.163, 9.144], [10.095, 8.223, 12.462], [0.387, 9.993, 7.73], [1.267, 4.886, 14.697], [10.101, 0.358, 11.786], [1.448, 0.438, 5.485], [1.545, 10.36, 9.977], [4.451, 4.091, 13.755], [7.754, 7.709, 8.419], [8.096, 9.903, 13.07], [8.077, 10.421, 8.185], [9.954, 6.945, 13.548], [3.282, 3.834, 12.652], [0.643, 8.482, 5.547], [5.111, 9.277, 6.108], [0.287, 9.986, 6.107], [4.492, 8.036, 6.992], [2.027, 2.975, 5.447], [0.948, 0.635, 8.731], [1.867, 4.512, 7.407], [1.903, 3.889, 13.558], [7.897, 9.633, 21.924], [0.231, 7.14, 16.909], [4.016, 9.626, 23.41], [3.902, 0.858, 17.89], [4.844, 0.54, 19.565], [0.305, 9.741, 19.627], [8.27, 2.555, 19.765], [3.823, 3.557, 16.057], [5.691, 2.763, 16.784], [3.782, 7.817, 19.224], [0.062, 0.872, 23.021], [1.867, 0.62, 18.222], [6.782, 0.884, 21.641], [5.471, 7.308, 14.691], [0.261, 5.776, 19.463], [5.314, 0.879, 23.035], [-0.276, 2.576, 16.542], [2.654, 6.117, 21.93], [5.134, 5.076, 15.893], [1.207, 9.619, 23.449], [8.039, 9.683, 19.824], [4.016, 6.121, 23.412], [-0.041, 3.607, 18.393], [1.208, 6.117, 23.449], [5.465, 6.57, 19.375], [6.461, 6.133, 23.463], [1.211, 2.618, 23.448], [1.816, 2.541, 17.115], [4.066, 4.377, 21.447], [0.064, 7.87, 23.026], [4.062, 0.874, 21.449], [0.063, 4.37, 23.025], [6.974, 4.571, 16.466], [2.98, 5.885, 19.816], [4.019, 2.629, 23.404], [1.884, 10.141, 16.578], [4.922, 4.63, 19.529], [0.125, 7.689, 18.986], [8.233, 2.915, 17.058], [5.392, 0.534, 16.356], [3.697, 4.209, 18.037], [8.944, 4.608, 19.185], [9.309, 0.884, 21.437], [9.769, 1.286, 15.076], [9.314, 7.878, 21.442], [4.066, 7.869, 21.452], [9.266, 9.633, 23.395], [5.313, 4.379, 23.037], [7.899, 6.133, 21.93], [8.809, 5.393, 17.222], [6.784, 7.881, 21.644], [6.462, 2.631, 23.457], [6.459, 9.631, 23.454], [4.185, 7.53, 17.146], [1.79, 4.199, 18.874], [1.963, 7.949, 18.387], [1.535, 0.87, 21.633], [9.268, 6.128, 23.403], [2.334, 2.573, 19.829], [7.897, 2.634, 21.926], [2.652, 9.62, 21.932], [6.935, 0.815, 15.223], [7.009, 7.935, 18.902], [3.007, 9.862, 19.764], [9.311, 4.381, 21.441], [1.54, 7.868, 21.64], [6.784, 4.386, 21.646], [1.536, 4.369, 21.635], [3.812, 1.643, 15.279], [9.27, 2.629, 23.397], [5.315, 7.877, 23.039], [2.652, 2.621, 21.927], [7.781, 2.406, 13.101], [5.442, 2.569, 19.694], [5.438, 9.113, 19.463], [3.357, 0.166, 12.853], [2.421, 5.18, 15.801], [4.212, 9.571, 15.4], [1.756, 9.406, 11.86], [6.22, 9.107, 16.847], [9.04, 7.512, 14.745], [6.488, 0.699, 18.226], [1.755, 9.164, 14.219], [2.867, -0.007, 14.774], [8.059, 1.587, 10.682], [2.159, 7.803, 16.029], [-0.253, 1.051, 18.043], [8.277, 0.951, 14.123], [5.752, 5.613, 13.929], [8.857, 8.231, 17.98], [6.906, 2.432, 18.407], [9.331, 5.546, 13.032], [9.425, 0.363, 19.534], [8.97, 7.067, 16.518], [0.018, 4.138, 15.341]]}, "notes_on_the_results": {"known_limit": "Where our DFT code holds a lanthanide's 4f shell in the core, it uses pslibrary's PAW files with an added f projector. That projector was set by agreement with VASP, so a repeat in VASP isn't wholly independent. "}, "run_times": ["melt and quench of 2 cells with the learned potential PET-MAD, 64 runs (167 atoms): 2,082 to 5,155 s each on 4 vCPUs (AMD EPYC, Intel Xeon).", "r²SCAN relaxation in our DFT code, 128 runs (167 atoms): 120 to 1,335 s each on 16 vCPUs (AMD EPYC, Intel Xeon).", "HSE06 single point in our DFT code, 4 runs (167 atoms): 457 to 1,070 s each on 16 vCPUs (AMD EPYC, Intel Xeon)."]}